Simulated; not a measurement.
{"formula": "Sr3Zn2In", "space_group": "P4/mmm", "property": "electric field gradients and quadrupole couplings", "method": {"name": "r²SCAN", "program": "dft", "known_error": "In our tests on 74 crystals, 83 quadrupole couplings of various elements lay typically 10% from the measured ones, and within 25% four times in five, though small ones can be far off."}, "notes": ["The gradients are for atoms at rest. Vzz is the tensor's principal value of largest size. A coupling is the size of eQVzz/h, for the isotope's tabulated quadrupole moment Q (Stone, IAEA, INDC(NDS)-0833, 2021). A site's number counts its element's sites in the structure's order.", "Spin–orbit coupling is left out, which can move the gradients at and beside In. In our tests it moved some heavy elements' by next to nothing, and Bi's in Bi₂Se₃ by over half."], "caution": "Some of these results are doubtful; see the notes after them.", "values": {"sites": {"Sr1": {"Vzz_1e21_V_per_m2": -1.06, "asymmetry": 0.0, "isotope": "87Sr", "quadrupole_coupling_size_MHz": 7.81, "highest_NQR_line_MHz": 1.3}, "Sr2": {"Vzz_1e21_V_per_m2": 0.12, "asymmetry": 0.0, "isotope": "87Sr", "quadrupole_coupling_size_MHz": 0.862, "highest_NQR_line_MHz": 0.144}, "Zn": {"Vzz_1e21_V_per_m2": 1.29, "asymmetry": 0.0, "isotope": "67Zn", "quadrupole_coupling_size_MHz": 3.82, "highest_NQR_line_MHz": 1.15}, "In": {"Vzz_1e21_V_per_m2": -7.1, "asymmetry": 0.0, "Vzz_axis": "along c", "isotope": "115In", "quadrupole_coupling_size_MHz": 133, "highest_NQR_line_MHz": 22.1}}}, "structure": {"cell": {"a": 3.93, "c": 11.936}, "sites": [["Sr", "1a", 0, 0, 0], ["Sr", "2g", 0, 0, 0.3226], ["Zn", "2h", 0.5, 0.5, 0.1639], ["In", "1d", 0.5, 0.5, 0.5]], "relaxed_in": "r²SCAN", "starting_structure": "a calculated one from the Alexandria database"}, "ground_state": {"method": "r²SCAN", "program": "dft", "energy_above_hull_meV_per_atom": 48, "magnetic_order": "none"}, "notes_on_the_results": {"notes": ["By Löwdin's projections, In's p orbital along the axis of Vzz holds 0.89 electrons, and the two across it 0.68 each on average. These counts move charge from anions to cations, so they compare only between sites with like neighbours, and to about 0.03 electron. In our tests such counts followed large changes of a gradient, but not always those of about 10%.", "At Sr1, Sr2 and Zn, a coarser mesh of k-points may change the gradient by up to a quarter, or by 0.04 × 10²¹ V/m² where it is small."]}, "run_times": {"this_property": ["r²SCAN single point with electric field gradients (6 atoms, 2,250 k-points): 12 s on 16 vCPUs (AMD EPYC).", "r²SCAN single point with electric field gradients (6 atoms, 1,014 k-points): 17 s on 4 vCPUs (AMD EPYC).", "r²SCAN single point (6 atoms, 486 k-points): 14 s on 4 vCPUs (AMD EPYC).", "Together these used 5.3 vCPU-minutes."]}}